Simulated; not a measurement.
{"formula": "La2MgZrO", "space_group": "P4/mmm", "property": "plasma frequency and Fermi velocity", "method": {"name": "r²SCAN", "program": "The DFT code and BoltzTraP2 26.3.1", "known_error": "In our tests on 28 metals, its plasma frequencies missed the measured ones by 13% in the median and were mostly too high, most of all in the magnets Fe and FeSn, at 1.7 and 2.6 times the measured."}, "notes": ["BoltzTraP2 interpolated the bands from 567 irreducible k-points. The sums over the Fermi surface are at 300 K, without spin–orbit coupling. The plasma frequency is Drude's, unscreened. All electrons are taken to have one mean free path λ, which isn't calculated. Correlations that make electrons heavier are left out.", "These are the figures of the magnetic order that is given, and can change much with that order.", "The remaining notes are on the crystal's structure and ground state.", "r²SCAN can give a metal moments that are too large, or that the real one lacks, and can choose the wrong order."], "structure": {"cell": {"a": 5.335, "c": 4.294}, "sites": [["La", "2e", 0, 0.5, 0.5], ["Mg", "1a", 0, 0, 0], ["Zr", "1c", 0.5, 0.5, 0], ["O", "1d", 0.5, 0.5, 0.5]], "relaxed_in": "r²SCAN", "starting_structure": "a calculated one from the Alexandria database"}, "values": {"plasma_frequency_eV": 2.74, "rms_fermi_velocity_1e5_m_per_s": 3.08, "resistivity_times_mean_free_path_1e-16_ohm_m2": 21.8, "lowest_plasma_frequency_eV": 2.72, "highest_plasma_frequency_eV": 2.79, "resistivity_times_mean_free_path_along_best_axis_1e-16_ohm_m2": 20.8, "resistivity_times_mean_free_path_along_worst_axis_1e-16_ohm_m2": 22.3}, "ground_state": {"method": "r²SCAN", "program": "dft", "energy_above_hull_meV_per_atom": 84, "magnetic_order": "antiferromagnetic"}, "notes_on_the_results": {"notes": ["The plasma frequency is 2.72 eV in the ab plane and 2.79 along c, with a root mean square of 2.74. On their own k-mesh, these sums have 0.74 states per eV and atom at the Fermi level.", "The resistivity times λ is 22.3 × 10⁻¹⁶ Ω m² in the ab plane and 20.8 along c, with a harmonic mean of 21.8."]}, "run_times": {"this_property": ["r²SCAN single point with band energies, 7 runs (10 atoms, 350 k-points, spin-polarised): from 14 s (bands at 96 k-points) to 77 s (bands at 320 k-points) on 16 vCPUs, summing to 4.5 min.", "BoltzTraP2, band interpolation and Boltzmann transport, 4 runs (10 atoms, 16 bands): from 3 s (42 irreducible k-points) to 6 s (567 irreducible k-points) on 4 vCPUs (AMD EPYC), summing to 17 s.", "Together these used 72 vCPU-minutes."]}}